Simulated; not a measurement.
{"formula": "Cd2OSe", "space_group": "Pnma", "property": "relaxed structure and formation energy", "method": {"name": "r²SCAN", "program": "dft", "known_error": "On compounds other than oxides and halides in our tests, it missed measured formation enthalpies by 0.06 eV per atom and volumes by 1.6% on average. Its competing phases and elements may have used any of our builds. Put on one zero, their energies agreed within 0.13 meV per atom in nine of ten, but about one magnetic run in fifty ended in another state."}, "notes": ["A learned potential took the relaxation's first steps, and DFT finished it. No distortion of lower symmetry was looked for, except any that an order of spins or orbitals brings, so the crystal may be unstable against one.", "The hull is built from a list of measured and predicted phases of these elements, in the same method. Most of those were relaxed by a learned potential and then loosely by DFT, which in a few left the potential's cell as it was.", "A label such as Cd1 counts that element's sites, in the structure's order.", "The formation energy is relative to hcp Cd, O₂ molecules and trigonal Se."], "caution": "Some of these results are doubtful; see the notes after them.", "values": {"formation_energy_eV_per_atom": -0.895, "energy_above_hull_meV_per_atom": 115, "cohesive_energy_eV_per_atom": 2.77, "band_gap_eV": 0.0, "states_at_fermi_level_per_eV_per_atom": 0.006, "unenhanced_sommerfeld_coefficient_mJ_per_K2_per_mol_of_atoms": 0.014, "density_g_per_cm3": 6.53, "volume_Å3_per_atom": 20.33, "magnetic_order": "none", "dimensions_of_bonding": 3, "is_polar": false, "nearest_neighbours_Å": {"Cd–O": 2.15, "Cd–Se": 2.66}, "neighbours": {"Cd1": "2 O at 2.15 and 2.19 Å (121° apart) and 2 Se at 2.66 Å [CdO₂Se₂, with angles of 91, 103, 117 and 121°]", "Cd2": "2 O at 2.27 Å (114° apart) and 4 Se (1 at 2.72, 2 at 2.92 and 1 at 3.40 Å) [CdO₂Se₄ octahedron, uneven bonds, angles 80 to 114°]", "O": "4 Cd (1 at 2.15, 1 at 2.19 and 2 at 2.27 Å)", "Se": "6 Cd (5 at 2.66 to 2.92 and 1 at 3.40 Å)"}, "shortest_distances_of_other_pairs_Å": {"Cd–Cd": 3.49}, "lowest_mixture_of_other_formulas": [{"formula": "CdO", "space_group": "Fm-3m", "share_of_atoms": 0.5, "formation_energy_eV_per_atom": -1.257, "structure_is_from": "the Materials Project"}, {"formula": "CdSe", "space_group": "P6_3mc", "share_of_atoms": 0.5, "formation_energy_eV_per_atom": -0.765, "structure_is_from": "the Materials Project"}], "energy_above_that_mixture_meV_per_atom": 115}, "structure": {"cell": {"a": 6.108, "b": 3.805, "c": 13.996}, "sites": [["Cd", "4c", 0.1328, 0.25, 0.1899], ["Cd", "4c", 0.2915, 0.25, 0.9127], ["O", "4c", 0.2764, 0.25, 0.3299], ["Se", "4c", 0.2359, 0.25, 0.5706]], "relaxed_in": "r²SCAN", "before_relaxation": {"source": "a calculated one from the Open Quantum Materials Database", "space_group": "Pnma", "cell": {"a": 6.052, "b": 3.832, "c": 14.161}, "sites": [["Cd", "4c", 0.1421, 0.25, 0.1893], ["Cd", "4c", 0.2873, 0.25, 0.9138], ["O", "4c", 0.2777, 0.25, 0.3303], ["Se", "4c", 0.2379, 0.25, 0.5688]]}}, "notes_on_the_results": {"notes": ["The states at the Fermi level are averaged over about 0.1 eV. The mesh of k-points doesn't resolve so few, so they and the Sommerfeld coefficient are only rough.", "Through its 2 O and 2 Se, Cd1 shares edges with 3 Cd, and corners with 10 Cd (Cd–O/Se–Cd 91 to 164°). Through its 2 O and 4 Se, Cd2 shares edges with 9 Cd, and corners with 8 Cd (Cd–O/Se–Cd 104 to 171°).", "Another structure of this formula, one from Alexandria in space group I-42d, lies 31 meV per atom below the crystal. That structure has a formation energy of −0.926 eV per atom and 21.5 Å³ per atom, and is listed with 8 atoms in its primitive cell. On its own mesh of k-points, that structure's gap is 0.3 eV in r²SCAN (a full calculation, which looks between those k-points, may find it up to 1 eV narrower, or closed).", "No lower state came from starting with parallel spins.", "Any gap is under 0.05 eV, as the valence and conduction bands touch or nearly do.", "Its bands, in r²SCAN, touch or overlap only slightly, and that functional can close a real gap."]}, "run_times": {"relaxation_and_ground_state": ["The learned potential PET-MAD, first guess at the structure, which DFT may not use (16 atoms): 16 s on 4 vCPUs (AMD EPYC).", "r²SCAN single point, 2 runs (16 atoms): 23 s (112 k-points, light settings) and 26 s (30 k-points, spin-polarised) on 4 vCPUs (AMD EPYC).", "r²SCAN single point, 3 runs (16 atoms): from 12 s (112 k-points, spin-polarised, light settings) to 15 s (264 k-points) on 16 vCPUs (AMD EPYC), summing to 42 s.", "r²SCAN relaxation (16 atoms, 112 k-points, 6 steps): 23 s on 16 vCPUs (AMD EPYC).", "r²SCAN single point with band energies, 2 runs (16 atoms, 140 k-points): 24 s (bands at 149 k-points) and 38 s (bands at 421 k-points) on 16 vCPUs (AMD EPYC).", "r²SCAN single point with band energies (16 atoms, 140 k-points, bands at 11 k-points): 27 s on 4 vCPUs (AMD EPYC).", "Together these used 40 vCPU-minutes."]}}